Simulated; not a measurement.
{"molecule": "MoFCl", "what": "The cross section and rate for the ionisation of chlorofluoromolybdenum by electrons, with its polarisability, in the gas", "formula": "ClFMo", "about": "Each species is calculated as one molecule in vacuum, in its lowest form found. Molecules are chosen to fill series, and some have never been made.", "series": ["The ions of MFCl, in the gas", "The ions of MoClX, in the gas", "The ions of MoFX, in the gas", "The ions of MoOₙFCl, in the gas", "The ions of MoFₙCl, in the gas", "The ions of MoF₂₋ₙClₙ, in the gas", "The ions of MoFClₙ, in the gas"], "method": {"structure": "The lowest form found of the neutral, a quintet, from starts that the learned potential OrbMol-v2 proposed. It was relaxed in ωB97X-D3(BJ), in PySCF.", "cross_section": "The binary-encounter-Bethe (BEB) model of Kim and Rudd (Phys. Rev. A 50, 3954), a formula with no fitted constant, on the binding and kinetic energies of Hartree–Fock orbitals from PySCF 2.15.1. Those are in def2-TZVP. The level with the largest share (97%) of the orbital that ωB97X-D3(BJ)'s ion lacks is moved to ωB97M-V's vertical ionisation energy, as is any that lies above that, and the others keep Hartree–Fock's energies, which are often too deep. The rates depend strongly on those levels, so they're rougher than the peak. It's the total over all the ions that a collision gives, but leaves out excitation followed by autoionisation. Orbitals of like energies are listed together. Atoms beyond Ne have that basis uncontracted, and SBKJC core potentials, after Huo and Kim (Chem. Phys. Lett. 319, 576). Ionisation from those cores is left out.", "on_G₀W₀'s_levels": "The same sum, on ωB97X-D3(BJ)'s orbitals in that basis, with their binding energies from PySCF's G₀W₀ (density-fitted, by analytic continuation), and with no level moved. Each estimates a band of the photoelectron spectrum, without spin–orbit coupling, though beyond about 20 eV a real band often breaks up into satellites. Levels that DFT puts deeper than 40 eV only keep DFT's energies, and are marked so. A level's make-up is Löwdin's, in the free atoms' orbitals. Each spin has levels of its own, which only roughly stand for the ion's multiplets.", "dipole_and_polarisability": "ωB97M-V without its VV10 term, in PySCF, with all electrons in x2c-TZVPPall and diffuse functions. The polarisability is the electronic part alone, from the dipole in small static fields."}, "checks_against_measurements": ["On 1 measured peak cross section of a transition metal's compound, BEB on Hartree–Fock's levels is off by 0.30 Å² (2.0%), but that is too few to judge. BEB on G₀W₀'s levels is off by 9.7%.", "The rates, and the cross sections away from the peak, aren't checked.", "On 23 measured first photoelectron bands of transition metals' compounds (mostly closed shells), G₀W₀ is off by a mean of 0.25 eV (2.6%) and at most 0.7 eV, which passes the limit of 5% that was set beforehand. Their deeper levels aren't checked.", "On 16 measured polarisabilities (of hydrides, halides, three metallocenes and OsO4), ωB97M-V is off by a mean of 0.31 Å³ (3.6%), which passes the limit of 6% that was set beforehand, as do its trends. It had no case like this one, so this counts as unchecked."], "doubts": ["Some of these results are doubtful; see the notes after them."], "vertical_ionisation_energy_eV": {"ωB97M-V": 8.89, "PBE0-D3(BJ)": 8.97, "r²SCAN-D4": 8.83, "B2GP-PLYP-D3(BJ)": 8.93, "CCSD(T)": 9.02}, "Hartree–Fock_orbitals_[binding_eV,kinetic_eV,electrons]": [[10.0, 36.6, 1, "moved to the ionisation energy"], [10.6, 49.7, 1], [11.7, 40.6, 1], [12.1, 57.0, 1], [12.4, 22.6, 2], [13.1, 40.0, 1], [13.5, 27.7, 1], [13.8, 33.6, 1], [13.8, 37.3, 1], [16.3, 79.0, 2], [16.7, 77.2, 1], [17.4, 77.7, 3], [28.7, 15.7, 2], [40.8, 105.8, 2], [47.1, 51.4, 1], [48.2, 50.9, 1], [49.3, 51.2, 1], [54.8, 49.7, 3], [80.2, 33.1, 1], [85.3, 32.4, 1], [714.0, 1013.4, 2]], "BEB_cross_section_Å²": {"10 eV": 0.0894, "12 eV": 0.328, "15 eV": 1.3, "20 eV": 3.23, "30 eV": 5.86, "50 eV": 8.02, "70 eV": 8.6, "100 eV": 8.53, "200 eV": 7.01, "500 eV": 4.26, "1000 eV": 2.62}, "its_peak": {"eV": 80, "Å²": 8.64}, "BEB_rate_coefficient_for_Maxwellian_electrons_m³_per_s": {"kT = 2 eV": {"value": 2.2e-16, "with_the_methods'_highest_and_lowest_ionisation_energies": [2.1e-16, 2.3e-16]}, "kT = 3 eV": {"value": 1.8e-15, "with_the_methods'_highest_and_lowest_ionisation_energies": [1.7e-15, 1.8e-15]}, "kT = 5 eV": {"value": 1.2e-14, "with_the_methods'_highest_and_lowest_ionisation_energies": [1.1e-14, 1.2e-14]}, "kT = 10 eV": {"value": 6e-14, "with_the_methods'_highest_and_lowest_ionisation_energies": [5.9e-14, 6e-14]}}, "on_G₀W₀'s_levels": {"G₀W₀_levels_[binding_eV,kinetic_eV,electrons,make-up]": [[8.9, 58.7, 1, "66% Mo 4d, 23% Cl 3p"], [9.1, 37.0, 1, "47% Mo 4d, 35% Mo 5s"], [10.0, 53.1, 2, "86% Mo 4d"], [11.8, 23.8, 2, "92% Cl 3p"], [12.1, 28.6, 1, "79% Cl 3p"], [12.5, 29.6, 1, "71% Cl 3p, 25% Mo 4d"], [12.7, 31.8, 1, "81% Cl 3p"], [13.0, 34.9, 1, "73% Cl 3p"], [14.5, 77.7, 2, "89% F 2p"], [15.0, 75.7, 2, "82% F 2p"], [15.4, 79.0, 2, "80% F 2p"], [24.3, 15.9, 2, "92% Cl 3s"], [35.2, 107.9, 2, "92% F 2s"], [44.3, 50.8, 2, "100% Mo 4p", "DFT's"], [45.3, 50.1, 1, "96% Mo 4p", "DFT's"], [47.6, 50.0, 3, "99% Mo 4p", "DFT's"], [72.0, 33.2, 1, "99% Mo 4s", "DFT's"], [74.4, 33.0, 1, "99% Mo 4s", "DFT's"], [673.0, 1012.9, 2, "100% F 1s", "DFT's"]], "BEB_cross_section_Å²": {"10 eV": 0.132, "12 eV": 0.611, "15 eV": 1.96, "20 eV": 4.31, "30 eV": 7.26, "50 eV": 9.56, "70 eV": 10.1, "100 eV": 9.93, "200 eV": 8.06, "500 eV": 4.85, "1000 eV": 2.97}, "its_peak": {"eV": 76, "Å²": 10.1}, "BEB_rate_coefficient_for_Maxwellian_electrons_m³_per_s": {"kT = 2 eV": 3.5e-16, "kT = 3 eV": 2.6e-15, "kT = 5 eV": 1.6e-14, "kT = 10 eV": 7.5e-14}, "agreement": "Its first level, at 8.94 eV, is within 1% of ωB97M-V's vertical ionisation energy without its spin–orbit shift. Its peak is 17% above that on Hartree–Fock's levels, and its rate at kT = 3 eV is 48% above theirs."}, "in_ωB97M-V": {"dipole_moment_D": 2.57, "mean_polarisability_Å³": 8.49}, "atoms_in_ωB97X-D3(BJ)_Å": "Mo 0.000 0.000 0.000; F -0.648 -1.761 0.050; Cl 1.791 0.991 0.980", "notes_on_the_results": {"doubts": ["In r²SCAN-D4, MoFCl⁺ at the neutral's structure slid away from the electronic state that it started in."]}, "run_times": ["ωB97X-D3(BJ) relaxations of a neutral species, with its vibrations, and its single points in four functionals and with spin–orbit coupling, and its ions at that structure, its Hartree–Fock orbitals and its dipole in small fields, in PySCF (3 atoms): 452 s on 4 vCPUs (AMD EPYC).", "ωB97X-D3(BJ) single points of a neutral and its cation, with the neutral's Hartree–Fock orbitals and G0W0 levels, in PySCF (3 atoms): 55 s on 4 vCPUs (Intel Xeon)."]}